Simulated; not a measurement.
{"formula": "LaSeF", "space_group": "P6_3/mmc", "property": "point defect", "of": {"defect": "interstitial F"}, "method": {"name": "HSE06 supercell at one k-point, with the atoms held where r²SCAN left them after a search in PBEsol, and corrected for its size", "program": "VASP 6.6.1, with our DFT code for the band gap and the permittivities, and pydefect 0.10.1 for the correction", "known_error": "This sort of defect wasn't checked systematically, but donors' levels deeper than 0.1 eV were 0.3 eV from measured ones on average, and anion vacancies' 0.5 eV; it binds localised holes less deeply than our study in r²SCAN, by up to 2 eV in the widest gaps."}, "notes": ["Charges from +1 to −1 were calculated, in a supercell of 48 atoms whose images lie 11.0 Å apart. There, at one mean-value k-point, away from Γ, VASP relaxed nine defect structures with PBEsol, and then, with r²SCAN, the best at each charge that the defect held. A relaxation stops, often at its first step in the second functional, once it is predicted to gain under 4 meV more in the first or 8 meV in the second, and that gain is counted. One that runs out of steps may have up to 50 meV left. The size correction (after Kumagai and Oba) uses a static permittivity of 18 to 21 by axis.", "Only its likeliest places were calculated, so a lower one may have been missed. Only the nearest neighbours are listed, so longer bonds may be left out.", "The remaining notes are on the crystal's structure and ground state.", "The gap in r²SCAN is typically 20 to 30% too narrow, by our tests."], "caution": "Some of these results are doubtful; see the notes after them.", "values": {"host_band_gap_eV": 2.63, "stable_charges": [1, -1], "transition_levels": [{"charges": "+1/-1", "above_valence_band_eV": 0.88, "below_conduction_band_eV": 1.75}]}, "structure": {"cell": {"a": 4.223, "c": 8.247}, "sites": [["La", "2c", "1/3", "2/3", 0.25], ["Se", "2a", 0, 0, 0], ["F", "2d", "1/3", "2/3", 0.75]], "relaxed_in": "r²SCAN", "starting_structure": "a calculated one from the Materials Project"}, "ground_state": {"method": "r²SCAN", "program": "our DFT code", "energy_above_hull_meV_per_atom": 0, "magnetic_order": "none"}, "notes_on_the_results": {"notes": ["VASP then ran HSE06 on four of the defect's structures and on the perfect cell, with the atoms held. Those are the states that were stable in r²SCAN or might become so, and the hybrid hasn't tested any other charge. The valence-band top is the perfect cell's highest level, moved by r²SCAN's step from its k-point to the true top, and the gap of 2.6 eV is HSE06's by our DFT code.", "As the Fermi level rises through the gap, the defect's charge goes from +1 to −1. (+1/−1) lies 0.88 eV above the valence-band top and 1.75 eV below the conduction-band bottom. It takes more than one electron at once (negative U), and there the charge 0 lies 0.14 eV higher.", "Counting from the valence-band top, the study from r²SCAN's energies, in the same gap, has (+1/0) unsettled at 0.56 eV; (0/−1) at 0.92 eV. That study's energy at a charge of 0 isn't plain r²SCAN's, whose self-interaction tends to spread a carrier. The trapped hole's energy is taken from its orbital, as calculated in the same structure without that carrier.", "At a charge of −1, it has 3 La at 2.38 to 2.41 Å, 3 F at 2.45 to 2.49 Å and 2 Se at 2.56 Å. At a charge of +1, it has 1 Se at 1.95 Å and 1 F at 2.35 Å, and one Se atom has moved 0.9 Å away from it.", "With self-interaction taken out, the study in r²SCAN traps a hole 0.92 eV from the valence-band top, at a charge of 0. Methods can differ by half an eV or more on such a carrier, even on one structure.", "Much of the conduction-band bottom lies on La, whose 4f levels r²SCAN misplaces, so the defect's levels are less sure than usual.", "HSE06 often makes so wide a gap too narrow, by a few tenths of an eV or, in the widest, by over 2 eV, so levels may lie further from one edge or both than is given, and one just inside the true gap may be missed.", "The remaining notes are on the crystal's structure and ground state.", "Only estimates put some other structures of this formula higher, so one may still be lower. They rest partly on a stored DFT result in our DFT code's r²SCAN+D4, shifted by a fit to the scale of our DFT code's r²SCAN, and partly on structures that a learned potential relaxed, and DFT didn't."]}, "run_times": {"this_property": ["Our DFT code, r²SCAN single point (6 atoms, 108 k-points): 6 s on 4 vCPUs (AMD EPYC).", "Our DFT code, HSE06 single point (6 atoms, 108 k-points): 20 s on 16 vCPUs (AMD EPYC).", "Our DFT code, r²SCAN single point with band energies (6 atoms, 196 k-points, bands at 4 k-points): 6 s on 4 vCPUs (AMD EPYC).", "Our DFT code, r²SCAN DFPT Γ-point phonons, permittivity and Born charges with their ground state (6 atoms, 196 k-points, further k-points of its own for the field's response): 24 s on 16 vCPUs (AMD EPYC).", "pydefect, finite-size charge corrections, 18 runs: 2 to 4 s each on 4 vCPUs, summing to 44 s.", "Its runs, timed or not, include those on the perfect crystal, and the semilocal search for the defect's structures."]}}